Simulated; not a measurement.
{"formula": "Ag3(NO3)2(N3)", "space_group": "Cmc2_1", "property": "orbital make-up of the electronic states", "method": {"name": "r²SCAN, with Löwdin's projections of the states", "program": "our DFT code", "known_error": "In our tests on 61 crystals, our DFT code and VASP agreed within 0.05 eV on a centre and 1 point on a share nine times in ten, but another choice of orbitals often changes a share by 10 to 60% of itself, and typically moves a centre by 0.1 eV, or by 0.3 for an early metal's d and 0.7 for a metal's p."}, "notes": ["Our DFT code projects the states on free atoms' orbitals, made orthogonal by Löwdin's method, and our own script averages over energy, so counts and shares are approximate.", "A shell's centre is the mean energy of the middle 80% of its filled states, over all its element's atoms, and its marks are the means around their 10% and 90% points. Its count includes its share of the bonds, so a formally empty shell has one too.", "What a shell has below the lowest energy that is counted, as in the 2s bands of N, O and F, is left out, so its count can be short.", "Energies are from the valence-band top, and states are counted down to −12 eV. A shell may have gaps between its marks, so its centre is a mean and needn't be a level. Weight in a distant band can pull a mark far out, and the centre too.", "The shares of the highest filled and the lowest empty state are means over any states that are degenerate with them. Those within 0.3 eV can differ, since a flatter band nearby can outweigh that state.", "The rest of the states lies in shells that aren't named, such as most elements' outer s, or in no orbital, as between the atoms. Most metals' empty p shells aren't projected on, so their neighbours' counts and shares take in part of that weight.", "The remaining notes are on the crystal's structure and ground state.", "r²SCAN makes azides too stable beside N₂. So an azide can seem stable though the real one would release energy by giving off N₂.", "r²SCAN puts Cu's and Ag's filled d levels too high, so such a compound's gap is typically 0.8 to 1.5 eV too narrow, and can close."], "structure": {"cell": {"a": 13.205, "b": 5.857, "c": 9.278}, "sites": [["Ag", "4a", 0, 0.0774, 0], ["Ag", "8b", 0.1374, 0.4087, 0.4387], ["N", "4a", 0, 0.2939, 0.5876], ["N", "4a", 0, 0.3234, 0.713], ["N", "4a", 0, 0.3585, 0.8378], ["N", "8b", 0.1979, 0.1288, 0.1697], ["O", "8b", 0.1122, 0.1676, 0.2238], ["O", "8b", 0.2016, 0.0614, 0.0399], ["O", "8b", 0.2235, 0.3416, 0.7399]], "relaxed_in": "r²SCAN", "starting_structure": "a measured one from the Crystallography Open Database"}, "values": {"filled_shells": {"Ag 4d": {"electrons_per_atom": 9.9, "centre_eV": -1.94, "lower_mark_eV": -3.4, "upper_mark_eV": -0.8}, "N 2p": {"electrons_per_atom": 2.7, "centre_eV": -6.58, "lower_mark_eV": -9.0, "upper_mark_eV": -1.0}, "O 2p": {"electrons_per_atom": 4.5, "centre_eV": -4.39, "lower_mark_eV": -9.3, "upper_mark_eV": -1.2}}, "shares_within_0.3_eV_of_the_valence_band_top_percent": {"Ag 4d": 47, "N 2p": 38, "O 2p": 11, "the rest": 4}, "shares_within_0.3_eV_of_the_conduction_band_bottom_percent": {"O 2p": 36, "N 2p": 33, "Ag 4d": 2, "the rest": 29}, "shares_of_the_highest_filled_state_percent": {"N 2p": 50, "Ag 4d": 45, "O 2p": 4, "the rest": 1}, "shares_of_the_lowest_empty_state_percent": {"O 2p": 30, "N 2p": 30, "Ag 4d": 1, "the rest": 39}}, "ground_state": {"method": "r²SCAN", "program": "our DFT code", "energy_above_hull_meV_per_atom": 168, "magnetic_order": "none"}, "run_times": {"this_property": ["Our DFT code, r²SCAN single point with density of states (28 atoms, 75 k-points, 726-point k-mesh for the density of states): 86 s on 16 vCPUs (AMD EPYC)."]}}